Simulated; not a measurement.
{"formula": "ThBi2", "space_group": "P4/nmm", "property": "Bader charges", "method": {"name": "r²SCAN+rVV10, with Bader's analysis of the density", "program": "our DFT code", "known_error": "In our tests on over 100 crystals, our DFT code's and VASP's mean charges of an element differed by 0.01 e in the median, and by about 0.3 e at most, in perchlorates, where our DFT code's match a calculation with all the electrons."}, "notes": ["Sites are numbered by element in the order of the structure's list, and are given only where an element's atoms differ by 0.05 e or more.", "A Bader charge is not an oxidation state: in a salt it's usually smaller, and in an alloy it also counts how the atoms share the space.", "Our own script averages the atoms' charges, and gives any maximum of the density on a bond between two like atoms of a non-metal or metalloid to those atoms.", "Electrons between the atoms, as in an electride, count as an atom's unless the density has a maximum there.", "The values leave out spin–orbit coupling."], "caution": "The crystal's structure or ground state is in some doubt; see the notes after the results.", "values": {"mean_charges_e": {"Th": 1.68, "Bi": -0.84}, "charges_of_unlike_sites_e": {"Bi1": -0.51, "Bi2": -1.17}, "mean_basin_volumes_Å3": {"Th": 25.2, "Bi": 35.0}}, "structure": {"origin_choice": 2, "cell": {"a": 4.519, "c": 9.321}, "sites": [["Th", "2c", 0.25, 0.25, 0.2797], ["Bi", "2a", 0.75, 0.25, 0], ["Bi", "2c", 0.25, 0.25, 0.637]], "relaxed_in": "r²SCAN+rVV10", "starting_structure": "a measured one from the Crystallography Open Database"}, "ground_state": {"method": "r²SCAN+rVV10", "program": "our DFT code", "energy_above_hull_meV_per_atom": 0, "magnetic_order": "none"}, "notes_on_the_results": {"notes": ["The remaining notes are on the crystal's structure and ground state.", "Learned potentials relaxed some other structures of this formula and put them higher, and DFT didn't calculate them, so one may still be lower."]}, "run_times": {"this_property": ["Our DFT code, r²SCAN+rVV10 single point with Bader charges (6 atoms, 486 k-points): 19 s on 4 vCPUs (AMD EPYC)."]}}